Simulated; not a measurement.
{"formula": "Zr2MnAl", "space_group": "P4/mmm", "property": "altermagnetism and spin splitting", "method": {"name": "r²SCAN", "program": "dft", "known_error": "Its classing of a given order agreed with a second analysis for all 137 antiferromagnets in our tests, so it is as sure as the calculated order and structure."}, "notes": ["These values belong to the calculated collinear order, which may well not be the real one, and another order would have others.", "The remaining notes are on the crystal's structure and ground state.", "r²SCAN can give a metal moments that are too large, or that the real one lacks, and can choose the wrong order."], "caution": "The crystal's structure or ground state is in some doubt; see the notes after the results.", "values": {"is_altermagnet": false, "largest_spin_moment_within_a_sphere_μB": 3.75}, "structure": {"cell": {"a": 3.085, "c": 8.046}, "sites": [["Zr", "2g", 0, 0, 0.2475], ["Mn", "1c", 0.5, 0.5, 0], ["Al", "1d", 0.5, 0.5, 0.5]], "relaxed_in": "r²SCAN", "starting_structure": "a calculated one from the Alexandria database"}, "ground_state": {"method": "r²SCAN", "program": "dft", "energy_above_hull_meV_per_atom": 103, "magnetic_order": "antiferromagnetic"}, "notes_on_the_results": {"notes": ["In the calculated order, spins are parallel out to 6.90 Å, and opposed in all of the Mn–Mn pairs at 8.05 Å and in all at 8.62 Å. The real crystal's pattern can be another.", "It isn't an altermagnet, since a translation takes one spin's atoms to the other's, which makes the two spins' bands the same at every k-point. None of the orders that were searched is one.", "The remaining notes are on the crystal's structure and ground state.", "The crystal's relaxation moved far from the starting structure."]}}